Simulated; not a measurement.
{"material": "GaN with Sc on 41.7% of the cation sites, with the dopants in quasi-random arrangement 3, stress-free", "wanted": "its permittivity, stiffness and piezoelectric constants", "series": ["GaN with 20 Sc on cation sites, in a cell of 48 formula units, stress-free: the dopants' arrangement changes", "GaN with n Sc on cation sites, in a cell of 48 formula units, with the dopants in quasi-random arrangement 3, stress-free: the number n changes"], "method": "Plane-wave PAW DFT in our DFT code, at 0 K, in a neutral periodic cell of 48 formula units, Ga28Sc20N48, with a smooth cutoff centred at 570 eV (510 in HSE06). Structures were searched with the learned potential PET-MAD, and relaxed on the forces of r²SCAN+rVV10. The cations are in one fixed quasi-random arrangement. The cell's a and c are relaxed, and it keeps its hexagonal shape. Values in r²SCAN, PBEsol, LDA and HSE06 are each relaxed again in that functional, on its own lattice. Gaps are between the last filled and the first empty level on four k-points that include Γ, after a search for lower electronic states. Optical permittivities and Born charges are by perturbation theory, on k-points that our DFT code refines. The ions' harmonic response, the stiffness and the Berry phases are by finite differences on a shifted 2×2×2 k-mesh, and in HSE06 on those four points.", "definitions": "Permittivities are relative and at fixed strain, stiffnesses are at fixed field, and piezoelectric constants are the proper ones. All are those of one domain, with no part from moving walls, hopping defects or a change of phase. Axis 3 is c, from a cation to the anion that it bonds along c, and the tensors are averaged about it. d33f = e33/C33 and e31f = e31 − e33·C13/C33 are a clamped film's, kt² = e33²/(e33² + ε₀·ε33·C33), and the sound speed is the longitudinal one at open circuit. The effective polar frequency is that at which one vibration with all the Born charges' strength would give the ions' part of the permittivity. The shifts are means along axis 3, for a field or a strain along it, and linearity is tested only there. Coordinations are Hoppe's effective ones.", "known_errors": ["Mean errors of r²SCAN+rVV10 against measurements at room temperature, with marks that were set beforehand: undoped wurtzites' stiffness, 5% on 15 values (mark 10%); undoped wurtzites' piezoelectric constants, 17% on 6 values (mark 20%); undoped wurtzites' static permittivity, 8% on 5 values (mark 15%); d33 in wurtzite alloys other than AlScN, 57% on 4 values (mark 30%), which misses; their gain in d33, 37% on 6 changes with doping (mark 50%); wurtzites' optical permittivity, 12% on 11 values (mark 10%) and 37% on 5 changes with doping (mark 50%), which misses.", "For GaN alone, the sizes were off by these amounts: static permittivity +0 to +1% (2 values); stiffness −2 to +5% (5 values); optical permittivity +1% (1 value).", "Most alloys' measured values are films' or resonators', and laboratories differ by up to about half, so that error may not all be the method's. Strained films, GaN's piezoelectric constants and hosts other than AlN, GaN and ZnO weren't checked against measurements.", "Against denser k-meshes, in three alloys, the semilocal permittivities, stiffnesses and e33 moved by 0.2% at most, and the shears' e by under 2%.", "In 8 polar cells VASP, along our DFT code's patterns of shifts, differed on average by 12.6% in the ions' part of ε33, 1.2% in e33 and 0.3% in C33.", "In 12 nitride alloys, the standard deviation between two or three quasi-random arrangements was 0 to 8% in e33, 1 to 12% in d33f and 0 to 5% in ε33."], "phases": {"wurtzite": {"static_permittivity_33": {"r²SCAN+rVV10": 14.34, "r²SCAN": 14.26, "PBEsol": 15.2, "LDA": 15.01, "HSE06": 13.7}, "static_permittivity_11": {"r²SCAN+rVV10": 10.92, "r²SCAN": 10.99, "PBEsol": 11.56, "LDA": 11.27, "HSE06": 10.53}, "optical_permittivity_33": {"r²SCAN+rVV10": 6.03, "r²SCAN": 6.0, "PBEsol": 6.59, "LDA": 6.51, "HSE06": 5.59}, "optical_permittivity_11": {"r²SCAN+rVV10": 5.85, "r²SCAN": 5.82, "PBEsol": 6.34, "LDA": 6.29, "HSE06": 5.42}, "e33_C_per_m2": {"r²SCAN+rVV10": 2.31, "r²SCAN": 2.14, "PBEsol": 2.31, "LDA": 2.52, "HSE06": 2.14}, "e31_C_per_m2": {"r²SCAN+rVV10": -0.59, "r²SCAN": -0.55, "PBEsol": -0.58, "LDA": -0.63, "HSE06": -0.55}, "e15_C_per_m2": {"r²SCAN+rVV10": -0.21, "r²SCAN": -0.19, "PBEsol": -0.21, "LDA": -0.23, "HSE06": -0.2}, "d33_pm_per_V": {"r²SCAN+rVV10": 25.7, "r²SCAN": 21.9, "PBEsol": 27.8, "LDA": 32.1, "HSE06": 21.1}, "d31_pm_per_V": {"r²SCAN+rVV10": -9.3, "r²SCAN": -8.0, "PBEsol": -10.0, "LDA": -11.5, "HSE06": -7.6}, "d15_pm_per_V": {"r²SCAN+rVV10": -2.6, "r²SCAN": -2.4, "PBEsol": -2.8, "LDA": -2.9, "HSE06": -2.3}, "d33f_pm_per_V": {"r²SCAN+rVV10": 12.64, "r²SCAN": 11.37, "PBEsol": 13.38, "LDA": 14.48, "HSE06": 11.1}, "e31f_C_per_m2": {"r²SCAN+rVV10": -2.22, "r²SCAN": -1.97, "PBEsol": -2.24, "LDA": -2.57, "HSE06": -1.95}, "thickness_coupling_kt2_percent": {"r²SCAN+rVV10": 18.7, "r²SCAN": 16.2, "PBEsol": 18.7, "LDA": 21.5, "HSE06": 16.4}, "C33_GPa": {"r²SCAN+rVV10": 183, "r²SCAN": 189, "PBEsol": 172, "LDA": 174, "HSE06": 193}, "C11_GPa": {"r²SCAN+rVV10": 274, "r²SCAN": 272, "PBEsol": 261, "LDA": 276, "HSE06": 279}, "C12_GPa": {"r²SCAN+rVV10": 147, "r²SCAN": 142, "PBEsol": 141, "LDA": 154, "HSE06": 142}, "C13_GPa": {"r²SCAN+rVV10": 129, "r²SCAN": 125, "PBEsol": 124, "LDA": 134, "HSE06": 126}, "C44_GPa": {"r²SCAN+rVV10": 81, "r²SCAN": 80, "PBEsol": 76, "LDA": 79, "HSE06": 83}, "sound_speed_along_c_km_per_s": {"r²SCAN+rVV10": 6.78, "r²SCAN": 6.8, "PBEsol": 6.57, "LDA": 6.63, "HSE06": 6.87}, "gap_eV": {"r²SCAN+rVV10": 2.83, "r²SCAN": 2.86, "PBEsol": 2.41, "LDA": 2.56, "HSE06": 3.63}, "lattice_constants_A": {"r²SCAN+rVV10": [3.341, 5.146], "r²SCAN": [3.345, 5.172], "PBEsol": [3.34, 5.143], "LDA": [3.313, 5.081], "HSE06": [3.343, 5.17]}, "what_explains_them_in_r²SCAN+rVV10": {"c_over_a": 1.54, "mean_u": 0.3928, "least_and_most_buckling_of_a_column_A": [0.43, 0.63], "volume_per_cation_site_A3": 24.88, "density_g_per_cm3": 4.9, "by_element": {"Ga": {"coordination": 4.0, "bond_A": 1.964, "bader_charge_e": 1.64, "born_charge_11_33_e": [2.74, 2.82], "shift_against_N_pm_per_MV_per_cm": 0.29, "shift_against_N_pm_per_percent_of_strain": 0.85}, "Sc": {"coordination": 4.0, "bond_A": 2.08, "bader_charge_e": 1.89, "born_charge_11_33_e": [3.05, 3.33], "shift_against_N_pm_per_MV_per_cm": 0.48, "shift_against_N_pm_per_percent_of_strain": 2.54}, "N": {"coordination": 3.9, "bond_A": 2.004, "bader_charge_e": -1.74, "born_charge_11_33_e": [-2.87, -3.03]}}, "largest_shear_stress_that_the_held_shape_leaves_GPa": 0.3, "effective_polar_frequency_11_33_per_cm": [537, 444], "ions'_part_of_the_permittivity_33": {"linear": 8.31, "between fields of ±1 MV/cm": 8.32}, "with_the_ions_clamped": {"e33_C_per_m2": -0.82, "C33_GPa": 336}, "ions'_part_of_e33_C_per_m2": {"linear": 3.13, "between strains of ±0.5%": 3.13}}}}, "changes": {"from": "GaN with Sc on 41.7% of the cation sites, stress-free", "the wurtzite phase's static permittivity along c": {"r²SCAN+rVV10": 0.56, "r²SCAN": 0.48, "PBEsol": 0.64, "LDA": 0.76, "HSE06": 0.43, "methods_agree_on_the_sign": "yes"}, "the wurtzite phase's e33, in C/m²": {"r²SCAN+rVV10": 0.32, "r²SCAN": 0.28, "PBEsol": 0.35, "LDA": 0.41, "HSE06": 0.27, "methods_agree_on_the_sign": "yes"}, "the wurtzite phase's d33 with its plane clamped, in pm/V": {"r²SCAN+rVV10": 2.71, "r²SCAN": 2.3, "PBEsol": 3.11, "LDA": 3.73, "HSE06": 2.15, "methods_agree_on_the_sign": "yes"}, "the wurtzite phase's thickness coupling kt², in %": {"r²SCAN+rVV10": 4.8, "r²SCAN": 4.1, "PBEsol": 5.2, "LDA": 6.3, "HSE06": 4.0, "methods_agree_on_the_sign": "yes"}, "the wurtzite phase's C33, in GPa": {"r²SCAN+rVV10": -18, "r²SCAN": -16, "PBEsol": -19, "LDA": -22, "HSE06": -16, "methods_agree_on_the_sign": "yes"}}, "r²SCAN+rVV10_structure_of_the_wurtzite_phase": {"cell_A": [[10.024, 0.0, 0.0], [0.0, 11.575, 0.0], [0.0, 0.0, 10.291]], "fractional_positions": {"Ga": "0.9981 0.0059 0.0024; 0.1656 0.2433 0.0036; 0.0001 0.1659 0.2532; 0.1685 0.4052 0.2564; 0.0029 0.0080 0.5015; 0.1691 0.2461 0.5010; 0.0040 0.1658 0.7528; 0.9898 0.6637 0.7604; 0.1690 0.9260 0.7588; 0.3308 0.0060 0.0066; 0.3353 0.1695 0.2522; 0.4979 0.2522 0.5095; 0.3293 0.1610 0.7534; 0.4991 0.4190 0.7571; 0.3284 0.4913 0.0032; 0.5058 0.9192 0.2528; 0.3369 0.4966 0.5016; 0.3385 0.6638 0.7575; 0.4940 0.9211 0.7537; 0.8395 0.2426 0.0015; 0.6653 0.0081 0.5083; 0.8347 0.2457 0.5052; 0.6682 0.1700 0.7518; 0.8345 0.4106 0.7583; 0.8331 0.7591 0.0082; 0.6637 0.6722 0.2497; 0.8295 0.9247 0.2563; 0.6705 0.6707 0.7545", "Sc": "0.1750 0.4111 0.7418; 0.0074 0.4900 0.9939; 0.1629 0.7529 0.9773; 0.9996 0.6650 0.2362; 0.1627 0.9219 0.2393; 0.9993 0.4957 0.4979; 0.1633 0.7507 0.5110; 0.4966 0.2473 0.9879; 0.4973 0.4156 0.2453; 0.3338 0.0048 0.4930; 0.4980 0.7542 0.9960; 0.3284 0.6629 0.2432; 0.4993 0.7503 0.4986; 0.6698 0.9976 0.9920; 0.6655 0.1626 0.2525; 0.8328 0.4119 0.2427; 0.6695 0.5065 0.9856; 0.6661 0.4953 0.5083; 0.8328 0.7535 0.4860; 0.8379 0.9172 0.7401", "N": "0.9865 0.0068 0.1921; 0.1665 0.2424 0.1955; 0.0017 0.1696 0.4437; 0.1757 0.4091 0.4511; 0.0116 0.0059 0.6915; 0.1686 0.2375 0.6895; 0.0019 0.1665 0.9422; 0.1782 0.4016 0.9405; 0.0108 0.4884 0.1986; 0.1658 0.7535 0.1813; 0.0023 0.6649 0.4382; 0.1578 0.9201 0.4419; 0.9949 0.5002 0.7074; 0.1642 0.7511 0.7230; 0.9841 0.6652 0.9539; 0.1653 0.9324 0.9508; 0.3443 0.0062 0.1996; 0.4949 0.2451 0.1887; 0.3362 0.1773 0.4425; 0.4953 0.4113 0.4492; 0.3327 0.9988 0.6958; 0.4970 0.2514 0.7045; 0.3209 0.1615 0.9413; 0.4927 0.4212 0.9468; 0.3205 0.4896 0.1918; 0.5021 0.7562 0.2010; 0.3281 0.6587 0.4466; 0.5115 0.9234 0.4435; 0.3463 0.5058 0.6917; 0.5006 0.7527 0.7064; 0.3333 0.6523 0.9481; 0.4861 0.9260 0.9419; 0.6668 0.9933 0.1934; 0.8402 0.2405 0.1902; 0.6641 0.1707 0.4573; 0.8313 0.4043 0.4454; 0.6570 0.0057 0.7009; 0.8367 0.2479 0.6959; 0.6777 0.1692 0.9412; 0.8354 0.4028 0.9490; 0.6661 0.5119 0.1898; 0.8245 0.7610 0.2024; 0.6648 0.6625 0.4400; 0.8330 0.9346 0.4514; 0.6687 0.4993 0.7167; 0.8341 0.7419 0.6893; 0.6765 0.6828 0.9422; 0.8479 0.9151 0.9404"}}, "run_times": ["one phase's search with PET-MAD, and its r²SCAN+rVV10 relaxations in our DFT code, 2 runs (96 atoms): 156 to 179 s each on 8 vCPUs (AMD EPYC).", "r²SCAN+rVV10 relaxations and responses to fields and strains, for 1 phase, in our DFT code (96 atoms): 134 s on one H200.", "the phases relaxed again in r²SCAN, in our DFT code, with steps from PET-MAD (96 atoms): 60 s on 8 vCPUs (AMD EPYC).", "r²SCAN relaxations and responses to fields and strains, for 1 phase, in our DFT code (96 atoms): 89 s on one H200.", "the phases relaxed again in PBEsol, in our DFT code, with steps from PET-MAD (96 atoms): 52 s on 8 vCPUs (AMD EPYC).", "PBEsol relaxations and responses to fields and strains, for 1 phase, in our DFT code (96 atoms): 73 s on one H200.", "the phases relaxed again in LDA, in our DFT code, with steps from PET-MAD (96 atoms): 69 s on 8 vCPUs (AMD EPYC).", "LDA relaxations and responses to fields and strains, for 1 phase, in our DFT code (96 atoms): 64 s on one H200.", "HSE06 relaxations and responses to fields and strains, for 1 phase, in our DFT code (96 atoms): 222 s on one H200."]}